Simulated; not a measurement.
{"formula": "K4Sc3RuO8", "space_group": "R-3m", "property": "relaxed structure and formation energy", "method": {"name": "r²SCAN", "program": "dft", "known_error": "On oxides and halides in our tests, it missed measured formation enthalpies by 0.07 eV per atom and volumes by 1% on average. Its competing phases and elements may have used any of our builds. Put on one zero, their energies agreed within 0.13 meV per atom in nine of ten, but about one magnetic run in fifty ended in another state."}, "notes": ["A learned potential took the relaxation's first steps, and DFT finished it. No distortion of lower symmetry was looked for, except any that an order of spins or orbitals brings, so the crystal may be unstable against one.", "The hull is built from a list of measured and predicted phases of these elements, in the same method. Most of those were relaxed by a learned potential and then loosely by DFT, which in a few left the potential's cell as it was.", "In our tests the cohesive energies of 22 transition metals missed by 0.4 eV per atom on average, and a compound carries its elements' errors in proportion.", "A label such as K1 counts that element's sites, in the structure's order.", "The formation energy is relative to bcc K, hcp Sc (ferromagnetic in r²SCAN, unlike the real metal; the moments lower that metal by about 40 meV per Sc atom), hcp Ru and O₂ molecules.", "Our list of phases has no other structure of this formula, so none was compared.", "The calculation leaves out spin–orbit coupling, which is strong on Ru, and can change or remove the moments, and with them the order and any gap.", "r²SCAN can choose the wrong magnetic order, or give one to a crystal that really has none."], "caution": "Some of these results are doubtful; see the notes after them.", "structure": {"cell": {"a": 6.376, "c": 18.219}, "sites": [["K", "3a", 0, 0, 0], ["K", "9e", 0.5, 0, 0], ["Sc", "9d", 0.5, 0, 0.5], ["Ru", "3b", 0, 0, 0.5], ["O", "6c", 0, 0, 0.2261], ["O", "18h", 0.1667, 0.8333, 0.1067]], "relaxed_in": "r²SCAN", "before_relaxation": {"source": "a calculated one from the Alexandria database", "space_group": "R-3m", "cell": {"a": 6.438, "c": 18.384}, "sites": [["K", "3a", 0, 0, 0], ["K", "9e", 0.5, 0, 0], ["Sc", "9d", 0.5, 0, 0.5], ["Ru", "3b", 0, 0, 0.5], ["O", "6c", 0, 0, 0.226], ["O", "18h", 0.1666, 0.8334, 0.1066]]}}, "values": {"formation_energy_eV_per_atom": -2.559, "energy_above_hull_meV_per_atom": 45, "cohesive_energy_eV_per_atom": 5.34, "band_gap_eV": 0.63, "density_g_per_cm3": 4.04, "volume_Å3_per_atom": 13.36, "magnetic_order": "antiferromagnetic", "kind_of_order_is_decided_in_this_method": true, "net_moment_μB_per_formula_unit": 0.0, "dimensions_of_bonding": 3, "is_polar": false, "nearest_neighbours_Å": {"Ru–O": 2.14, "Sc–O": 2.14, "K–O": 2.68}, "neighbours": {"K1": "6 O at 2.68 Å", "K2": "6 O at 2.68 Å", "Sc": "6 O at 2.14 Å [ScO₆ octahedron, angles 84 to 96°]", "Ru": "6 O at 2.14 Å [RuO₆ octahedron, angles 84 to 96°]", "O1": "3 Sc at 2.14 Å and 3 K at 2.68 Å", "O2": "1 Ru at 2.14 Å, 2 Sc at 2.14 Å and 3 K at 2.68 Å"}, "shortest_distances_of_other_pairs_Å": {"K–K": 3.19, "Sc–Sc": 3.19, "Sc–Ru": 3.19, "K–Sc": 3.55, "K–Ru": 3.55}, "lowest_mixture_of_other_formulas": [{"formula": "KScO2", "space_group": "R-3m", "share_of_atoms": 0.75, "formation_energy_eV_per_atom": -3.025, "structure_is_from": "the Materials Project"}, {"formula": "K3Ru2O6", "space_group": "R3", "share_of_atoms": 0.229, "formation_energy_eV_per_atom": -1.464, "structure_is_by_analogy": true}, {"formula": "Ru", "share_of_atoms": 0.021}], "energy_above_that_mixture_meV_per_atom": 45}, "notes_on_the_results": {"notes": ["Through its 6 O, Sc shares edges with 4 Sc and 2 Ru. Through its 6 O, Ru shares edges with 6 Sc. That count leaves out K.", "A distortion to a lower symmetry strains the crystal by up to 0.4% and shifts atoms by up to 0.05 Å, which is averaged out in the structure that is given. Before that averaging, Ru has 6 O (4 at 2.11 and 2 at 2.20 Å).", "Whether the band gap is direct is left open, since the calculated cell, of 32 atoms, is nearly 8 copies of a smaller one, whose bands it folds together.", "Without a U, the gap in r²SCAN of a compound with moments on an open d shell can be several times too narrow."]}, "run_times": {"relaxation_and_ground_state": ["The learned potential PET-MAD, first guess at the structure, which DFT may not use (16 atoms): 12 s on 4 vCPUs (Intel Xeon).", "r²SCAN single point, 2 runs (16 atoms, spin-polarised): 17 s (50 k-points) and 25 s (108 k-points, light settings) on 4 vCPUs (Intel Xeon).", "r²SCAN single point (16 atoms, 200 k-points, spin-polarised, light settings): 10 s on 16 vCPUs (Intel Xeon).", "r²SCAN relaxation (16 atoms, 200 k-points, spin-polarised, 6 steps): 59 s on 16 vCPUs (Intel Xeon).", "r²SCAN single point, 2 runs (16 atoms, 162 k-points, light settings): 12 s and 18 s (spin-polarised) on 4 vCPUs (Intel Xeon).", "r²SCAN single point, 16 runs (spin-polarised): from 10 s (16 atoms, 96 k-points, light settings) to 85 s (32 atoms, 96 k-points) on 16 vCPUs (Intel Xeon), summing to 8.9 min.", "r²SCAN relaxation, 2 runs (spin-polarised): 63 s (16 atoms, 100 k-points, 8 steps) and 2.8 min (32 atoms, 48 k-points, 9 steps) on 16 vCPUs (Intel Xeon).", "r²SCAN single point with band energies, 3 runs (32 atoms, 96 k-points, spin-polarised): from 66 s (bands at 15 k-points) to 2.8 min (bands at 190 k-points) on 16 vCPUs (Intel Xeon), summing to 5.8 min.", "Together these used 5.4 vCPU-hours."]}}